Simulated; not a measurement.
{"fragment": "SiH2I2", "formula": "SiH2I2", "covered_by": "F*, 16 in the cell, or 10.1 a nm²", "face": "PtSi(011)", "about": "Part of a network of reactions for the thermal atomic layer deposition of PtSi on itself. The slab was cut from the crystal at rev-vdW-DF2's lattice (a = 5.657, b = 3.626, c = 5.967 Å), and is 8.2 Å thick, with its lowest 50% of atoms held and Si outermost. In rev-vdW-DF2 it had the lowest surface energy of 37 endings of 9 low-index faces that aren't polar, each in its smallest cell, at chemical potentials midway between those of the film's equilibria with its two neighbouring solids. In rev-vdW-DF2's tests of this slab with Cl, CO and an adatom, a finer k-mesh than the energies' moved an energy of adsorption by up to 0.02 eV (1.4%), and more held layers by 0.11 eV (9.7%), where the percentages are of those energies' mean size.", "method": "Plane-wave PAW DFT in our DFT code. rev-vdW-DF2 made the structures and vibrations, from starts that learned potentials proposed, and r²SCAN+rVV10, optB88-vdW and RPBE are single points on those structures. optB88-vdW is close kin to rev-vdW-DF2, so their agreement shows little. RPBE has no dispersion, so it binds large fragments too weakly, to the slab and to each other. A star marks what is adsorbed. Energies are electronic, with no zero-point energy unless they say so. PET-MAD ran with D3 dispersion. The slab is Pt48Si48, with its lowest 48 atoms held, in a cell of 1.58 nm² by 25 Å, with a dipole correction. Its k-mesh is 2×2 shifted for structures and 2×2 shifted for energies, which are extrapolated from a Gaussian smearing of 0.2 eV. Each energy had a search for lower electronic states. rev-vdW-DF2's also tested for a magnet, and the other methods have spin only where it found one. In a bond or a structure the slab's atoms are marked (s) and the layer's (l), and z is from the slab's highest atom under the layer alone. Atoms count as bonded within 1.22 times the sum of their covalent radii plus 0.1 Å, and hollows of different stacking aren't told apart. Wavenumbers are with the slab held still, so by the reduced mass the stretch of a bond to one of its atoms is too low, by up to about half where that atom is much the lighter. The layer is held still too, so the stretch of a heavy atom's bond to one of its light atoms can be several times too low. The layer's copies are spectators, and whatever the equation names is added to them. Every structure has that same count, which stay whole on the slab but are arranged anew, and its energy is taken against the layer alone, as its own search arranged it, which needn't be the lowest way. What is added can squeeze the spectators into the rest of a small cell, which can cost more than on a wide face at this coverage. Only a metal atom that is added, bare or in a complex, may bond to spectators, and not if one of its ligands is their like. Any other bond to one counts as another species, and so as another step. Whether such a layer would form, or last at a process's temperature, isn't tested here.", "the_layer_alone_in_rev-vdW-DF2": {"copies_by_their_bonds": {"F to 1 Si": 16}, "it_rebuilds_the_face": "It moves atoms of the slab by up to about 1.5 Å."}, "known_errors": ["Against 9 binding energies of H, O and small molecules on Ru, Rh and Ir, derived from measurements, the mean absolute error was 0.33 eV (29% of the mean size) in rev-vdW-DF2, 0.49 (43%) in r²SCAN+rVV10, 0.33 (29%) in optB88-vdW and 0.29 (25%) in RPBE. In rev-vdW-DF2, all of them were too strong. RPBE's error is mostly that of NH₃ and two alkanes, which it binds too weakly or not at all. In rev-vdW-DF2, 7 differences between them of over 0.2 eV (0.61 on average) were 25% off, and 100% had the right sign. So rev-vdW-DF2 missed our pass mark (0.2 eV and 25%, with differences under 50% off and 85% right in sign). Trends between faces are barely tested. No measured case had a halogen, a precursor or a large ligand, or was on Mo or a compound.", "That check is of clean faces. Among spectators only two values were checked, water's binding among O on Ru and CO's barrier to burning among O on Rh (with 0.44 of a layer, against the measured 0.5), and the mean absolute error was 0.18 eV (20% of the mean size) in rev-vdW-DF2, 0.33 (37%) in r²SCAN+rVV10, 0.18 (21%) in optB88-vdW and 0.27 (30%) in RPBE. These are too few for a pass.", "A lower arrangement may exist. A fragment that is no step's reactant has seldom had such a start.", "Of 161 random states and tops on covered faces, a search twice as long from another seed found one lower by over 0.1 eV for 29 (18%), by 1.12 eV at most, and only a higher one for 25. It found one for 1 of the 2 that had none.", "In 14 random cases with no spin in the narrower cells, VASP's r²SCAN+rVV10 gave the saddles' heights over their two ends within 0.008 eV of this program's on average (1.0% of their mean size), and 0.04 eV at worst."], "search": "The learned potential PET-MAD relaxed 112 starts, and then 64 changes to the lowest. The starts brought the free molecule down onto the layer or into a hole in it, or took its poses from the clean face, so a lower form may lie behind a barrier. Some were set aside, as one of the slab's atoms left its site (35 starts); a spectator rose out of contact with the slab (14 starts). Another learned potential relaxed the lowest again. DFT relaxed 2 of the proposed structures.", "reaction": "SiH2I2(g) → SiH2I2*", "its_energy_eV": {"covered": {"rev-vdW-DF2": -0.4, "r²SCAN+rVV10": -0.47, "optB88-vdW": -0.57, "RPBE": 0.25, "range": "0.82 eV, 194% of their mean size (0.17 eV without RPBE)", "signs": "differ, but only by RPBE's"}, "clean": {"rev-vdW-DF2": -0.58, "r²SCAN+rVV10": -0.65, "optB88-vdW": -0.67, "RPBE": 0.29}}, "rise_from_the_clean_face_eV": {"rev-vdW-DF2": 0.18, "r²SCAN+rVV10": 0.17, "optB88-vdW": 0.1, "RPBE": -0.04, "range": "0.22 eV, 180% of their mean size (0.08 eV without RPBE)", "signs": "differ, but only by RPBE's"}, "in_rev-vdW-DF2": {"bonded": "it lies clear of the slab", "bonded_on_the_clean_face": "I to 1 Si", "bonds_to_the_slab_Å": "none, and the nearest contact is 3.49 Å", "own_bonds_Å": {"I1–Si2": 2.45, "Si2–H3": 1.48, "Si2–H4": 1.49, "Si2–I5": 2.45}, "bader_charge_e": 0.08, "bader_charges_e": {"I1": -0.48, "Si2": 2.28, "H3": -0.61, "H4": -0.63, "I5": -0.48}, "work_function_eV": {"the_layer_alone": 6.56, "with_it": 6.53}, "wavenumbers_cm-1": "12 17 25 28 33 80 82 313 376 501 651 759 892 2117 2191", "to_the_nearest_spectators_Å": ["Si2–F(l) 3.26", "Si2–F(l) 3.27", "H3–F(l) 3.35"], "structure_Å": "I1 0.00 0.00 3.70; Si2 2.04 -0.77 2.59; H3 3.06 0.31 2.64; H4 1.70 -1.12 1.18; I5 2.96 -2.76 3.69; F(l) 4.63 -1.54 0.76; F(l) 1.56 1.91 0.78; F(l) 4.04 2.83 0.65"}, "notes": ["SiH2I2* is bound differently on the clean face (I to 1 Si), so the two faces' values are of unlike states."], "doubts": ["Some of these results are doubtful; see the notes after them."], "notes_on_the_results": {"doubts": ["SiH2I2*, with the layer, moves an atom of the slab by about 2.02 Å, so it doesn't simply lie on the face as that was cut.", "In rev-vdW-DF2 1 of 2 starts of SiH2I2* didn't stay as they were. The lowest of those moved an atom of the surface by 2.1 Å, 0.66 eV below the given state, which may be short-lived.", "On PET-MAD 17 of 112 starts of SiH2I2* broke up, so it may split where it reaches the slab, as most of those starts put it in a ready hole in the layer. Its state is only the lowest that stayed whole."]}, "run_times": ["a search for a fragment's layers with the learned potential PET-MAD (120 atoms): 4,439 s on 16 vCPUs (AMD EPYC).", "anneals by molecular dynamics, and relaxations with a learned potential, and not DFT (112 atoms): 102 s on one shared H100.", "relaxations with a learned potential, and not DFT, 2 runs (112 to 117 atoms): 1 to 2 s each on one shared H100.", "rev-vdW-DF2 relaxation of a slab in our DFT code, 7 runs (112 to 117 atoms): 84 to 297 s each on 16 vCPUs (AMD EPYC, Intel Xeon).", "rev-vdW-DF2 single point on a slab in our DFT code, with a search for lower electronic states, 5 runs (112 to 117 atoms): 43 to 903 s each on 16 vCPUs (AMD EPYC, Intel Xeon).", "a search for a fragment's poses with the learned potential PET-MAD (101 atoms): 768 s on 16 vCPUs (AMD EPYC).", "a search for a fragment's poses among spectators with the learned potential PET-MAD (117 atoms): 1,453 s on 16 vCPUs (Intel Xeon).", "r²SCAN+rVV10 single point on a slab in our DFT code, with a search for lower electronic states, 3 runs (112 to 117 atoms): 207 to 299 s each on 16 vCPUs (AMD EPYC, Intel Xeon).", "optB88-vdW single point on a slab in our DFT code, with a search for lower electronic states, 3 runs (112 to 117 atoms): 52 to 72 s each on 16 vCPUs (AMD EPYC, Intel Xeon).", "RPBE single point on a slab in our DFT code, with a search for lower electronic states, 3 runs (112 to 117 atoms): 55 to 111 s each on 16 vCPUs (AMD EPYC, Intel Xeon).", "rev-vdW-DF2 force constants of an adsorbate by finite differences in our DFT code (117 atoms): 560 s on 16 vCPUs (AMD EPYC)."]}